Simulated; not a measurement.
{"formula": "Y4NiAl", "space_group": "P2_1/m", "property": "orbital make-up of the electronic states", "method": {"name": "r²SCAN, with Löwdin's projections of the states", "program": "our DFT code", "known_error": "In our tests on 61 crystals, our DFT code and VASP agreed within 0.05 eV on a centre and 1 point on a share nine times in ten, but another choice of orbitals often changes a share by 10 to 60% of itself, and typically moves a centre by 0.1 eV, or by 0.3 for an early metal's d and 0.7 for a metal's p."}, "notes": ["Our DFT code projects the states on free atoms' orbitals, made orthogonal by Löwdin's method, and our own script averages over energy, so counts and shares are approximate.", "A shell's centre is the mean energy of the middle 80% of its filled states, over all its element's atoms, and its marks are the means around their 10% and 90% points. Its count includes its share of the bonds, so a formally empty shell has one too.", "Energies are from the Fermi level, and states are counted down to −12 eV, or −17 for Y 4d and Al 3p. A shell may have gaps between its marks, so its centre is a mean and needn't be a level. Weight in a distant band can pull a mark far out, and the centre too.", "Densities of states are of both spins, and are converged to about 5%, except beside narrow peaks and in dips. Those at the Fermi level are averaged over about 0.1 eV, so beside a steep edge they take in its tail.", "The rest of the states lies in shells that aren't named, such as most elements' outer s, or in no orbital, as between the atoms. Most metals' empty p shells aren't projected on, so their neighbours' counts and shares take in part of that weight.", "The d shell of Y is wide enough to take in part of the neighbours' states, so its weight in the filled states and at the Fermi level can be too high."], "values": {"filled_shells": {"Y 4d": {"electrons_per_atom": 2.1, "centre_eV": -1.43, "lower_mark_eV": -3.4, "upper_mark_eV": -0.2}, "Ni 3d": {"electrons_per_atom": 8.9, "centre_eV": -1.96, "lower_mark_eV": -2.4, "upper_mark_eV": -1.3}, "Al 3p": {"electrons_per_atom": 2.5, "centre_eV": -1.55, "lower_mark_eV": -3.0, "upper_mark_eV": -0.5}}, "states_at_the_fermi_level_per_eV_per_atom": 0.8, "mean_states_per_eV_per_atom_in_ranges_from_the_fermi_level": {"−1.5 to 0 eV": 0.85, "−0.3 to 0 eV": 1.01, "0 to 0.3 eV": 0.78, "0 to 1.5 eV": 0.97}, "shares_at_the_fermi_level_percent": {"Y 4d": 69, "Al 3p": 11, "Ni 3d": 7, "the rest": 13}, "states_at_the_fermi_level_per_eV_per_atom_of_its_element": {"Y 4d": 0.83, "Ni 3d": 0.33, "Al 3p": 0.54}}, "structure": {"cell": {"a": 5.304, "b": 7.038, "c": 8.364, "beta": 100.8}, "sites": [["Y", "2e", 0.1359, 0.25, 0.0543], ["Y", "2e", 0.7804, 0.25, 0.6199], ["Y", "4f", 0.3317, 0.5117, 0.759], ["Ni", "2e", 0.6426, 0.25, 0.9466], ["Al", "2e", 0.2247, 0.25, 0.4229]], "relaxed_in": "r²SCAN", "starting_structure": "a calculated one from the Alexandria database"}, "ground_state": {"method": "r²SCAN", "program": "our DFT code", "energy_above_hull_meV_per_atom": 80, "magnetic_order": "none"}, "notes_on_the_results": {"notes": ["Within 1.5 eV of the Fermi level the density of states, per eV and atom and averaged over about 0.1 eV, is highest (1.12) at +0.80 eV. Within 1.5 eV of the Fermi level it is lowest (0.58) at −1.30 eV.", "The remaining notes are on the crystal's structure and ground state.", "The crystal lies 80 meV per atom above another structure of this formula, one built by analogy with a form of Y₄NiIn, in space group F-43m."]}, "run_times": {"this_property": ["Our DFT code, r²SCAN single point with density of states (12 atoms, 175 k-points, 1,040-point k-mesh for the density of states): 1.9 min on 16 vCPUs (Intel Xeon)."]}}